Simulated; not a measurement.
{"formula": "TlMgSbTe3", "space_group": "P2_1/m", "property": "orbital make-up of the electronic states", "method": {"name": "r²SCAN+rVV10, with Löwdin's projections of the states", "program": "our DFT code", "known_error": "In our tests on 61 crystals, our DFT code and VASP agreed within 0.05 eV on a centre and 1 point on a share nine times in ten, but another choice of orbitals often changes a share by 10 to 60% of itself, and typically moves a centre by 0.1 eV, or by 0.3 for an early metal's d and 0.7 for a metal's p."}, "notes": ["Our DFT code projects the states on free atoms' orbitals, made orthogonal by Löwdin's method, and our own script averages over energy, so counts and shares are approximate.", "A shell's centre is the mean energy of the middle 80% of its filled states, over all its element's atoms, and its marks are the means around their 10% and 90% points. Its count includes its share of the bonds, so a formally empty shell has one too.", "Energies are from the valence-band top, and states are counted down to −17 eV. A shell may have gaps between its marks, so its centre is a mean and needn't be a level. Weight in a distant band can pull a mark far out, and the centre too.", "The shares of the highest filled and the lowest empty state are means over any states that are degenerate with them. Those within 0.3 eV can differ, since a flatter band nearby can outweigh that state.", "The rest of the states lies in shells that aren't named, such as most elements' outer s, or in no orbital, as between the atoms. Most metals' empty p shells aren't projected on, so their neighbours' counts and shares take in part of that weight.", "These states are calculated without spin–orbit coupling, which would split Sb 5p, Te 5p and Tl 6p.", "The remaining notes are on the crystal's structure and ground state.", "Without spin–orbit coupling, a narrow gap in r²SCAN+rVV10 of a compound of Sb, Te, Hg or Tl can be too wide as well as too narrow.", "With spin–orbit coupling a gap in r²SCAN+rVV10 is usually too narrow, so it needn't be nearer the real one than the gap without."], "values": {"filled_shells": {"Tl 6s": {"electrons_per_atom": 1.9, "centre_eV": -4.89, "lower_mark_eV": -6.0, "upper_mark_eV": -1.2}, "Tl 6p": {"electrons_per_atom": 1.1, "centre_eV": null, "lower_mark_eV": null, "upper_mark_eV": -0.9}, "Sb 5s": {"electrons_per_atom": 1.9, "centre_eV": -8.51, "lower_mark_eV": -12.0, "upper_mark_eV": -1.5}, "Sb 5p": {"electrons_per_atom": 2.7, "centre_eV": null, "lower_mark_eV": null, "upper_mark_eV": -1.8}, "Te 5s": {"electrons_per_atom": 1.8, "centre_eV": -10.64, "lower_mark_eV": -11.8, "upper_mark_eV": -7.3}, "Te 5p": {"electrons_per_atom": 4.6, "centre_eV": -2.04, "lower_mark_eV": -4.6, "upper_mark_eV": -0.6}}, "shares_within_0.3_eV_of_the_valence_band_top_percent": {"Te 5p": 75, "Sb 5s": 12, "Tl 6s": 5, "Tl 6p": 3, "Sb 5p": 2, "the rest": 3}, "shares_within_0.3_eV_of_the_conduction_band_bottom_percent": {"Sb 5p": 45, "Te 5p": 20, "Tl 6p": 18, "Te 5s": 10, "Tl 6s": 1, "the rest": 5}, "shares_of_the_highest_filled_state_percent": {"Te 5p": 72, "Sb 5s": 13, "Tl 6s": 8, "Tl 6p": 1, "Sb 5p": 1, "the rest": 3}, "shares_of_the_lowest_empty_state_percent": {"Sb 5p": 44, "Tl 6p": 23, "Te 5s": 13, "Te 5p": 13, "the rest": 6}}, "structure": {"cell": {"a": 9.123, "b": 4.488, "c": 10.201, "beta": 103.58}, "sites": [["Tl", "2e", 0.1971, 0.25, 0.2369], ["Mg", "2e", 0.0874, 0.25, 0.6086], ["Sb", "2e", 0.6704, 0.25, 0.1234], ["Te", "2e", 0.1049, 0.25, 0.8852], ["Te", "2e", 0.5566, 0.25, 0.836], ["Te", "2e", 0.7754, 0.25, 0.474]], "relaxed_in": "r²SCAN+rVV10", "starting_structure": "a calculated one from the Alexandria database"}, "ground_state": {"method": "r²SCAN+rVV10", "program": "our DFT code", "energy_above_hull_meV_per_atom": 39, "magnetic_order": "none"}, "notes_on_the_results": {"notes": ["Part of Tl 6p lies far down, among the s bands, which pull its lower mark down to −11.1 eV, and can pull its centre too, which comes out at −3.73 eV, so neither is given as a value.", "Part of Sb 5p lies far down, among the s bands, which pull its lower mark down to −8.7 eV, and can pull its centre too, which comes out at −3.54 eV, so neither is given as a value."]}, "run_times": {"this_property": ["Our DFT code, r²SCAN+rVV10 single point with density of states (12 atoms, 54 k-points, 546-point k-mesh for the density of states): 64 s on 16 vCPUs (Intel Xeon)."]}}